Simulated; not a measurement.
{"formula": "Ca2Ru12P7", "space_group": "P-6", "property": "relaxed structure and formation energy", "method": {"name": "r²SCAN", "program": "dft", "known_error": "On compounds other than oxides and halides in our tests, it missed measured formation enthalpies by 0.06 eV per atom and volumes by 1.6% on average. Its competing phases and elements may have used any of our builds. Put on one zero, their energies agreed within 0.13 meV per atom in nine of ten, but about one magnetic run in fifty ended in another state."}, "notes": ["A learned potential took the relaxation's first steps, and DFT finished it. No distortion of lower symmetry was looked for, except any that an order of spins or orbitals brings, so the crystal may be unstable against one.", "The hull is built from a list of measured and predicted phases of these elements, in the same method. Most of those were relaxed by a learned potential and then loosely by DFT, which in a few left the potential's cell as it was.", "In our tests the cohesive energies of 22 transition metals missed by 0.4 eV per atom on average, and a compound carries its elements' errors in proportion.", "The states at the Fermi level are averaged over about 0.1 eV.", "A label such as Ca1 counts that element's sites, in the structure's order.", "The formation energy is relative to fcc Ca, hcp Ru and black P (measured enthalpies usually start from red P or else from white P, which lies higher).", "Our list of phases has no other structure of this formula, so none was compared."], "values": {"formation_energy_eV_per_atom": -0.713, "energy_above_hull_meV_per_atom": 0, "cohesive_energy_eV_per_atom": 5.64, "band_gap_eV": 0.0, "states_at_fermi_level_per_eV_per_atom": 0.49, "unenhanced_sommerfeld_coefficient_mJ_per_K2_per_mol_of_atoms": 1.15, "density_g_per_cm3": 8.4, "volume_Å3_per_atom": 14.22, "magnetic_order": "none", "dimensions_of_bonding": 3, "is_polar": false, "nearest_neighbours_Å": {"Ru–P": 2.21, "Ca–P": 2.93}, "neighbours": {"Ca1": "6 P at 3.04 Å [CaP₆ trigonal prism]", "Ca2": "6 P at 2.93 Å [CaP₆ trigonal prism]", "Ru1 and Ru3": "4 P at 2.31 to 2.48 Å and 5 Ru at 2.62 to 2.91 Å [RuP₄ tetrahedron, angles 105 to 115°]", "Ru2": "4 P (1 at 2.21, 1 at 2.29 and 2 at 2.45 Å) and 7 Ru at 2.62 to 2.81 Å [RuP₄ tetrahedron, uneven bonds, angles 105 to 112°]", "Ru4": "5 P (1 at 2.32, 2 at 2.58 and 2 at 2.87 Å) and 9 Ru at 2.78 to 2.91 Å [1 more P at 3.44 Å]", "P1": "9 Ru (3 at 2.21 and 6 at 2.58 Å)", "P2": "7 Ru (5 at 2.29 to 2.40 and 2 at 2.87 Å) and 2 Ca at 2.93 Å", "P3": "7 Ru at 2.32 to 2.48 Å and 2 Ca at 3.04 Å"}, "shortest_distances_of_other_pairs_Å": {"Ca–Ru": 3.12, "Ca–Ca": 3.93}, "lowest_mixture_of_other_formulas": [{"formula": "CaRu2P2", "space_group": "I4/mmm", "share_of_atoms": 0.476, "formation_energy_eV_per_atom": -1.028, "structure_is_from": "the Materials Project"}, {"formula": "Ru3P2", "space_group": "P-3m1", "share_of_atoms": 0.357, "formation_energy_eV_per_atom": -0.557, "structure_is_from": "Alexandria"}, {"formula": "Ru", "share_of_atoms": 0.167}], "energy_above_that_mixture_meV_per_atom": -25}, "structure": {"cell": {"a": 9.364, "c": 3.932}, "sites": [["Ca", "1a", 0, 0, 0], ["Ca", "1d", "1/3", "2/3", 0.5], ["Ru", "3j", 0.0885, 0.3967, 0], ["Ru", "3j", 0.3963, 0.2248, 0], ["Ru", "3k", 0.0592, 0.7729, 0.5], ["Ru", "3k", 0.5467, 0.1291, 0.5], ["P", "1e", "2/3", "1/3", 0], ["P", "3j", 0.0903, 0.6439, 0], ["P", "3k", 0.2692, 0.0496, 0.5]], "relaxed_in": "r²SCAN", "before_relaxation": {"source": "a calculated one from the Alexandria database", "space_group": "P-6", "cell": {"a": 9.438, "c": 3.952}, "sites": [["Ca", "1a", 0, 0, 0], ["Ca", "1d", "1/3", "2/3", 0.5], ["Ru", "3j", 0.0891, 0.3971, 0], ["Ru", "3j", 0.3959, 0.2247, 0], ["Ru", "3k", 0.0591, 0.7732, 0.5], ["Ru", "3k", 0.5464, 0.1283, 0.5], ["P", "1e", "2/3", "1/3", 0], ["P", "3j", 0.0903, 0.6434, 0], ["P", "3k", 0.269, 0.0496, 0.5]]}}, "notes_on_the_results": {"notes": ["Through its 6 P, each Ca shares faces with 2 Ca, edges with 12 Ru, and corners with 18 Ru. Through their 4 P, Ru1 and Ru3 each share edges with 3 Ca and 5 Ru, and corners with 2 Ca and 14 Ru (Ru–P–Ru 105 to 147°). Through its 4 P, Ru2 shares edges with 1 Ca and 7 Ru, and corners with 4 Ca and 12 Ru (Ru–P–Ru 107 to 147°). Through its 5 P, Ru4 shares edges with 1 Ca and 11 Ru, and corners with 4 Ca and 12 Ru (Ru–P–Ru 112 to 142°).", "The relaxed crystal is itself among the listed phases, one from Alexandria.", "No lower state came from starting with parallel spins."]}, "run_times": {"relaxation_and_ground_state": ["The learned potential PET-MAD, first guess at the structure, which DFT may not use (21 atoms): 13 s on 4 vCPUs (AMD EPYC).", "r²SCAN single point, 2 runs (21 atoms): 18 s (144 k-points, light settings) and 38 s (54 k-points, spin-polarised) on 4 vCPUs (AMD EPYC).", "r²SCAN single point, 3 runs (21 atoms): from 11 s (144 k-points, spin-polarised, light settings) to 17 s (351 k-points) on 16 vCPUs (AMD EPYC), summing to 42 s.", "r²SCAN relaxation (21 atoms, 160 k-points, 6 steps): 19 s on 16 vCPUs (AMD EPYC).", "r²SCAN single point with band energies (21 atoms, 250 k-points, bands at 113 k-points): 29 s on 16 vCPUs (AMD EPYC).", "Together these used 29 vCPU-minutes."]}}